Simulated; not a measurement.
{"formula": "CaTa2O6", "space_group": "Pnma", "property": "permittivity and refractive index", "units": {}, "notes": ["The starting structure is a measured one from the Crystallography Open Database, with 36 atoms in the primitive cell.", "A method without structure_from relaxed the crystal itself. Its time sums all of its runs on this crystal, with any search of magnetic orders. A method with structure_from starts from that ground state, whose runs its time leaves out, and so does one with relaxed_again_from, which then relaxes the crystal by its own method. Runs on elements and free atoms, which many crystals share, are mostly left out too. Machines differ, so like runs' times can differ severalfold. K-points are counted before symmetry."], "notes_on_several_methods": [{"methods": ["B3LYP", "HSE06 in our DFT code, on the structure from HSE06", "HSE06+D3", "HSEsol", "PBE0", "r²SCAN0", "r²SCANh"], "note": "The force constants come from a coarser k-mesh than usual, and are corrected by the change that r²SCAN shows between the two."}], "caution": "Some of these results are doubtful; see the notes after them.", "calculated": {"the local density approximation": [{"method": "LDA", "program": "our DFT code", "structure_from": "LDA", "calculation": "the dielectric response", "qualified_as": {"refractive index": "of the electrons alone, at long wavelengths", "birefringence": "of the electrons alone, at long wavelengths; in size"}, "values": {"static permittivity": 34.1, "electronic permittivity": 5.05, "refractive index": 2.25, "birefringence": 0.203}, "details": {"static permittivity": "a mean over directions, with 37.2 along a, 49.4 along b and 15.8 along c of the calculated Pnma cell", "electronic permittivity": "a mean over directions, with 5.18 along a, 5.43 along b and 4.53 along c of the calculated Pnma cell", "refractive index": "a mean over directions, with 2.28 along a, 2.33 along b and 2.13 along c of the calculated Pnma cell"}, "vCPU_hours": 4.5, "longest_run": "Our DFT code, LDA DFPT Γ-point phonons, permittivity and Born charges with their ground state (36 atoms, 45 k-points, 96-point k-mesh for the field's response in a reduced basis): 17 min on 16 vCPUs (Intel Xeon)"}], "GGAs": [{"method": "BLYP", "program": "our DFT code", "structure_from": "BLYP", "calculation": "the dielectric response", "qualified_as": {"refractive index": "of the electrons alone, at long wavelengths", "birefringence": "of the electrons alone, at long wavelengths; in size"}, "values": {"static permittivity": 52.0, "electronic permittivity": 4.84, "refractive index": 2.2, "birefringence": 0.213}, "details": {"static permittivity": "a mean over directions, with 51.9 along a, 85.9 along b and 18.3 along c of the calculated Pnma cell", "electronic permittivity": "a mean over directions, with 4.95 along a, 5.25 along b and 4.31 along c of the calculated Pnma cell", "refractive index": "a mean over directions, with 2.23 along a, 2.29 along b and 2.08 along c of the calculated Pnma cell"}, "vCPU_hours": 2.4, "longest_run": "Our DFT code, BLYP DFPT Γ-point phonons, permittivity and Born charges with their ground state (36 atoms, 24 k-points, 128-point k-mesh for the field's response in a reduced basis): 9.2 min on 16 vCPUs (AMD EPYC)"}, {"method": "PBE", "program": "our DFT code", "structure_from": "PBE", "calculation": "the dielectric response", "qualified_as": {"refractive index": "of the electrons alone, at long wavelengths", "birefringence": "of the electrons alone, at long wavelengths; in size"}, "values": {"static permittivity": 47.9, "electronic permittivity": 4.9, "refractive index": 2.21, "birefringence": 0.21}, "details": {"static permittivity": "a mean over directions, with 48.2 along a, 77.7 along b and 17.8 along c of the calculated Pnma cell", "electronic permittivity": "a mean over directions, with 5.02 along a, 5.3 along b and 4.38 along c of the calculated Pnma cell", "refractive index": "a mean over directions, with 2.24 along a, 2.3 along b and 2.09 along c of the calculated Pnma cell"}, "vCPU_hours": 2.0, "longest_run": "Our DFT code, PBE DFPT Γ-point phonons, permittivity and Born charges with their ground state (36 atoms, 24 k-points, 128-point k-mesh for the field's response in a reduced basis): 7.5 min on 16 vCPUs (AMD EPYC)"}, {"method": "PBEsol", "program": "our DFT code", "structure_from": "PBEsol", "calculation": "the dielectric response", "qualified_as": {"refractive index": "of the electrons alone, at long wavelengths", "birefringence": "of the electrons alone, at long wavelengths; in size"}, "values": {"static permittivity": 39.4, "electronic permittivity": 5.0, "refractive index": 2.24, "birefringence": 0.207}, "details": {"static permittivity": "a mean over directions, with 41.7 along a, 59.8 along b and 16.8 along c of the calculated Pnma cell", "electronic permittivity": "a mean over directions, with 5.12 along a, 5.4 along b and 4.48 along c of the calculated Pnma cell", "refractive index": "a mean over directions, with 2.26 along a, 2.32 along b and 2.12 along c of the calculated Pnma cell"}, "vCPU_hours": 2.8, "longest_run": "Our DFT code, PBEsol DFPT Γ-point phonons, permittivity and Born charges with their ground state (36 atoms, 24 k-points, 128-point k-mesh for the field's response in a reduced basis): 11 min on 16 vCPUs (AMD EPYC)"}, {"method": "PBEsol", "program": "our DFT code", "structure_from": "r²SCAN", "calculation": "the electrons' response", "qualified_as": {"electronic permittivity": "on the structure from r²SCAN", "refractive index": "on the structure from r²SCAN, of the electrons alone, at long wavelengths", "birefringence": "on the structure from r²SCAN, of the electrons alone, at long wavelengths; in size"}, "values": {"electronic permittivity": 4.98, "refractive index": 2.23, "birefringence": 0.21}, "details": {"electronic permittivity": "a mean over directions, with 5.09 along a, 5.39 along b and 4.46 along c of the calculated Pnma cell", "refractive index": "a mean over directions, with 2.26 along a, 2.32 along b and 2.11 along c of the calculated Pnma cell"}, "vCPU_hours": 0.95, "longest_run": "Our DFT code, PBEsol DFPT permittivity and Born charges with their ground state (36 atoms, 24 k-points, 128-point k-mesh for the field's response in a reduced basis): 3.5 min on 16 vCPUs (Intel Xeon)"}, {"method": "revPBE", "program": "our DFT code", "structure_from": "revPBE", "calculation": "the dielectric response", "qualified_as": {"refractive index": "of the electrons alone, at long wavelengths", "birefringence": "of the electrons alone, at long wavelengths; in size"}, "values": {"static permittivity": 58.8, "electronic permittivity": 4.84, "refractive index": 2.2, "birefringence": 0.214}, "details": {"static permittivity": "a mean over directions, with 54.9 along a, 102 along b and 19.2 along c of the calculated Pnma cell", "electronic permittivity": "a mean over directions, with 4.95 along a, 5.26 along b and 4.32 along c of the calculated Pnma cell", "refractive index": "a mean over directions, with 2.23 along a, 2.29 along b and 2.08 along c of the calculated Pnma cell"}, "vCPU_hours": 5.4, "longest_run": "Our DFT code, revPBE DFPT Γ-point phonons, permittivity and Born charges with their ground state (36 atoms, 24 k-points, 128-point k-mesh for the field's response in a reduced basis): 20 min on 16 vCPUs (Intel Xeon)"}, {"method": "RPBE", "program": "our DFT code", "structure_from": "RPBE", "calculation": "the dielectric response", "qualified_as": {"refractive index": "of the electrons alone, at long wavelengths", "birefringence": "of the electrons alone, at long wavelengths; in size"}, "values": {"static permittivity": 64.0, "electronic permittivity": 4.82, "refractive index": 2.2, "birefringence": 0.216}, "details": {"static permittivity": "a mean over directions, with 57.6 along a, 115 along b and 19.6 along c of the calculated Pnma cell", "electronic permittivity": "a mean over directions, with 4.93 along a, 5.24 along b and 4.3 along c of the calculated Pnma cell", "refractive index": "a mean over directions, with 2.22 along a, 2.29 along b and 2.07 along c of the calculated Pnma cell"}, "vCPU_hours": 3.0, "longest_run": "Our DFT code, RPBE DFPT Γ-point phonons, permittivity and Born charges with their ground state (36 atoms, 24 k-points, 128-point k-mesh for the field's response in a reduced basis): 11 min on 16 vCPUs (Intel Xeon)"}], "GGAs with dispersion forces": [{"method": "PBE+D3", "program": "our DFT code", "structure_from": "PBE+D3", "calculation": "the dielectric response", "qualified_as": {"refractive index": "of the electrons alone, at long wavelengths", "birefringence": "of the electrons alone, at long wavelengths; in size"}, "values": {"static permittivity": 41.7, "electronic permittivity": 4.92, "refractive index": 2.22, "birefringence": 0.208}, "details": {"static permittivity": "a mean over directions, with 43.8 along a, 64.7 along b and 16.6 along c of the calculated Pnma cell", "electronic permittivity": "a mean over directions, with 5.04 along a, 5.32 along b and 4.4 along c of the calculated Pnma cell", "refractive index": "a mean over directions, with 2.25 along a, 2.31 along b and 2.1 along c of the calculated Pnma cell"}, "vCPU_hours": 1.8, "longest_run": "Our DFT code, PBE+D3 DFPT Γ-point phonons, permittivity and Born charges with their ground state (36 atoms, 24 k-points, 128-point k-mesh for the field's response in a reduced basis): 6.7 min on 16 vCPUs (AMD EPYC)"}, {"method": "revPBE+D3", "program": "our DFT code", "structure_from": "revPBE+D3", "calculation": "the dielectric response", "qualified_as": {"refractive index": "of the electrons alone, at long wavelengths", "birefringence": "of the electrons alone, at long wavelengths; in size"}, "values": {"static permittivity": 43.0, "electronic permittivity": 4.89, "refractive index": 2.21, "birefringence": 0.21}, "details": {"static permittivity": "a mean over directions, with 44.7 along a, 67.9 along b and 16.6 along c of the calculated Pnma cell", "electronic permittivity": "a mean over directions, with 5.01 along a, 5.29 along b and 4.37 along c of the calculated Pnma cell", "refractive index": "a mean over directions, with 2.24 along a, 2.3 along b and 2.09 along c of the calculated Pnma cell"}, "vCPU_hours": 3.3, "longest_run": "Our DFT code, revPBE+D3 DFPT Γ-point phonons, permittivity and Born charges with their ground state (36 atoms, 24 k-points, 128-point k-mesh for the field's response in a reduced basis): 13 min on 16 vCPUs (Intel Xeon)"}], "meta-GGAs": [{"method": "r²SCAN", "program": "our DFT code", "structure_from": "r²SCAN", "calculation": "the dielectric response", "qualified_as": {"refractive index": "of the electrons alone, at long wavelengths", "birefringence": "of the electrons alone, at long wavelengths; in size"}, "values": {"static permittivity": 40.1, "electronic permittivity": 4.56, "refractive index": 2.13, "birefringence": 0.182}, "details": {"static permittivity": "a mean over directions, with 42 along a, 62.5 along b and 15.7 along c of the calculated Pnma cell", "electronic permittivity": "a mean over directions, with 4.67 along a, 4.89 along b and 4.12 along c of the calculated Pnma cell", "refractive index": "a mean over directions, with 2.16 along a, 2.21 along b and 2.03 along c of the calculated Pnma cell"}, "vCPU_hours": 6.8, "longest_run": "Our DFT code, r²SCAN DFPT Γ-point phonons, permittivity and Born charges with their ground state (36 atoms, 24 k-points, 128-point k-mesh for the field's response in a reduced basis): 25 min on 16 vCPUs (AMD EPYC)"}, {"method": "r²SCAN", "program": "VASP 6.6.1", "structure_from": "r²SCAN", "calculation": "the dielectric response", "qualified_as": {"refractive index": "of the electrons alone, at long wavelengths", "birefringence": "of the electrons alone, at long wavelengths; in size"}, "notes": ["VASP calculated the response to a field from finite fields, and the vibrations at Γ from displacements in r²SCAN, for the crystal as our DFT code relaxed it."], "values": {"static permittivity": 36.0, "electronic permittivity": 4.53, "refractive index": 2.13, "birefringence": 0.178}, "details": {"static permittivity": "a mean over directions, with 38.7 along a, 53.9 along b and 15.4 along c of the calculated Pnma cell", "electronic permittivity": "a mean over directions, with 4.65 along a, 4.85 along b and 4.1 along c of the calculated Pnma cell", "refractive index": "a mean over directions, with 2.16 along a, 2.2 along b and 2.02 along c of the calculated Pnma cell"}}, {"method": "r²SCAN", "program": "our DFT code", "structure_from": "r²SCAN+rVV10", "calculation": "the dielectric response", "qualified_as": {"refractive index": "of the electrons alone, at long wavelengths", "birefringence": "of the electrons alone, at long wavelengths; in size"}, "values": {"electronic permittivity": 4.57, "refractive index": 2.14, "birefringence": 0.181}, "details": {"electronic permittivity": "a mean over directions, with 4.69 along a, 4.9 along b and 4.13 along c of the calculated Pnma cell", "refractive index": "a mean over directions, with 2.16 along a, 2.21 along b and 2.03 along c of the calculated Pnma cell"}, "vCPU_hours": 10, "longest_run": "Our DFT code, r²SCAN+rVV10 finite-difference Γ-point phonons with their ground state (36 atoms, 24 k-points): 35 min on 16 vCPUs (AMD EPYC)", "time_is_shared_with": ["r²SCAN+rVV10"]}, {"method": "r²SCAN", "program": "our DFT code", "structure_from": "r²SCAN+D4", "calculation": "the dielectric response", "qualified_as": {"refractive index": "of the electrons alone, at long wavelengths", "birefringence": "of the electrons alone, at long wavelengths; in size"}, "values": {"electronic permittivity": 4.56, "refractive index": 2.14, "birefringence": 0.181}, "details": {"electronic permittivity": "a mean over directions, with 4.68 along a, 4.89 along b and 4.12 along c of the calculated Pnma cell", "refractive index": "a mean over directions, with 2.16 along a, 2.21 along b and 2.03 along c of the calculated Pnma cell"}, "vCPU_hours": 3.5, "longest_run": "Our DFT code, r²SCAN+D4 finite-difference Γ-point phonons with their ground state (36 atoms, 24 k-points): 8.4 min on 16 vCPUs (Intel Xeon)", "time_is_shared_with": ["r²SCAN+D4"]}, {"method": "r²SCAN with independent particles and r²SCAN's gap", "program": "our DFT code", "structure_from": "r²SCAN", "calculation": "an absorption spectrum", "qualified_as": {"electronic permittivity": "a mean over directions"}, "values": {"electronic permittivity": 4.71}, "vCPU_hours": 0.72, "longest_run": "Our DFT code, r²SCAN single point with independent-particle optics (36 atoms, 36 k-points, 160 empty bands): 10 min on 4 vCPUs (AMD EPYC)", "time_is_shared_with": ["r²SCAN with independent particles and r²SCAN's gap, at 589 nm", "r²SCAN with independent particles and r²SCAN's gap, at long wavelengths"]}, {"method": "r²SCAN with independent particles and r²SCAN's gap, at 589 nm", "program": "our DFT code", "structure_from": "r²SCAN", "calculation": "an absorption spectrum", "qualified_as": {"refractive index": "a mean over directions", "birefringence": "in size"}, "values": {"refractive index": 2.25, "birefringence": 0.124}, "vCPU_hours": 0.72, "longest_run": "Our DFT code, r²SCAN single point with independent-particle optics (36 atoms, 36 k-points, 160 empty bands): 10 min on 4 vCPUs (AMD EPYC)", "time_is_shared_with": ["r²SCAN with independent particles and r²SCAN's gap", "r²SCAN with independent particles and r²SCAN's gap, at long wavelengths"]}, {"method": "r²SCAN with independent particles and r²SCAN's gap, at long wavelengths", "program": "our DFT code", "structure_from": "r²SCAN", "calculation": "an absorption spectrum", "qualified_as": {"refractive index": "a mean over directions", "birefringence": "in size"}, "values": {"refractive index": 2.17, "birefringence": 0.097}, "vCPU_hours": 0.72, "longest_run": "Our DFT code, r²SCAN single point with independent-particle optics (36 atoms, 36 k-points, 160 empty bands): 10 min on 4 vCPUs (AMD EPYC)", "time_is_shared_with": ["r²SCAN with independent particles and r²SCAN's gap", "r²SCAN with independent particles and r²SCAN's gap, at 589 nm"]}, {"method": "r²SCAN with spin–orbit coupling, by independent particles and with the shift to HSE06's gap", "program": "our DFT code", "structure_from": "r²SCAN", "calculation": "an absorption spectrum with spin–orbit coupling", "qualified_as": {"electronic permittivity": "a mean over directions"}, "values": {"electronic permittivity": 4.3}, "vCPU_hours": 68, "longest_run": "Our DFT code, r²SCAN+SOC single point with independent-particle optics (36 atoms, 32 k-points, 864-point k-mesh for the optics, 320 empty bands): 1.7 h on 32 vCPUs (Intel Xeon)", "time_is_shared_with": ["r²SCAN with spin–orbit coupling, by independent particles and with the shift to HSE06's gap, at 589 nm", "r²SCAN with spin–orbit coupling, by independent particles and with the shift to HSE06's gap, at long wavelengths"]}, {"method": "r²SCAN with spin–orbit coupling, by independent particles and with the shift to HSE06's gap, at 589 nm", "program": "our DFT code", "structure_from": "r²SCAN", "calculation": "an absorption spectrum with spin–orbit coupling", "qualified_as": {"refractive index": "a mean over directions", "birefringence": "in size"}, "values": {"refractive index": 2.12, "birefringence": 0.0937}, "vCPU_hours": 68, "longest_run": "Our DFT code, r²SCAN+SOC single point with independent-particle optics (36 atoms, 32 k-points, 864-point k-mesh for the optics, 320 empty bands): 1.7 h on 32 vCPUs (Intel Xeon)", "time_is_shared_with": ["r²SCAN with spin–orbit coupling, by independent particles and with the shift to HSE06's gap", "r²SCAN with spin–orbit coupling, by independent particles and with the shift to HSE06's gap, at long wavelengths"]}, {"method": "r²SCAN with spin–orbit coupling, by independent particles and with the shift to HSE06's gap, at long wavelengths", "program": "our DFT code", "structure_from": "r²SCAN", "calculation": "an absorption spectrum with spin–orbit coupling", "qualified_as": {"refractive index": "a mean over directions", "birefringence": "in size"}, "values": {"refractive index": 2.07, "birefringence": 0.0796}, "vCPU_hours": 68, "longest_run": "Our DFT code, r²SCAN+SOC single point with independent-particle optics (36 atoms, 32 k-points, 864-point k-mesh for the optics, 320 empty bands): 1.7 h on 32 vCPUs (Intel Xeon)", "time_is_shared_with": ["r²SCAN with spin–orbit coupling, by independent particles and with the shift to HSE06's gap", "r²SCAN with spin–orbit coupling, by independent particles and with the shift to HSE06's gap, at 589 nm"]}, {"method": "r²SCAN+D3", "program": "our DFT code", "structure_from": "r²SCAN+D3", "calculation": "the dielectric response", "qualified_as": {"refractive index": "of the electrons alone, at long wavelengths", "birefringence": "of the electrons alone, at long wavelengths; in size"}, "values": {"static permittivity": 37.8, "electronic permittivity": 4.57, "refractive index": 2.14, "birefringence": 0.181}, "details": {"static permittivity": "a mean over directions, with 40.3 along a, 57.8 along b and 15.3 along c of the calculated Pnma cell", "electronic permittivity": "a mean over directions, with 4.68 along a, 4.89 along b and 4.12 along c of the calculated Pnma cell", "refractive index": "a mean over directions, with 2.16 along a, 2.21 along b and 2.03 along c of the calculated Pnma cell"}, "vCPU_hours": 3.4, "longest_run": "Our DFT code, r²SCAN+D3 DFPT Γ-point phonons, permittivity and Born charges with their ground state (36 atoms, 24 k-points, 128-point k-mesh for the field's response in a reduced basis): 13 min on 16 vCPUs (Intel Xeon)"}, {"method": "r²SCAN+D4", "program": "our DFT code", "structure_from": "r²SCAN+D4", "calculation": "the dielectric response", "values": {"static permittivity": 38.5}, "details": {"static permittivity": "a mean over directions, with 40.9 along a, 59.2 along b and 15.4 along c of the calculated Pnma cell"}, "vCPU_hours": 3.5, "longest_run": "Our DFT code, r²SCAN+D4 finite-difference Γ-point phonons with their ground state (36 atoms, 24 k-points): 8.4 min on 16 vCPUs (Intel Xeon)", "time_is_shared_with": ["r²SCAN"]}, {"method": "r²SCAN+rVV10", "program": "our DFT code", "structure_from": "r²SCAN+rVV10", "calculation": "the dielectric response", "values": {"static permittivity": 37.0}, "details": {"static permittivity": "a mean over directions, with 39.7 along a, 56.1 along b and 15.1 along c of the calculated Pnma cell"}, "vCPU_hours": 10, "longest_run": "Our DFT code, r²SCAN+rVV10 finite-difference Γ-point phonons with their ground state (36 atoms, 24 k-points): 35 min on 16 vCPUs (AMD EPYC)", "time_is_shared_with": ["r²SCAN"]}], "hybrid functionals": [{"method": "B3LYP", "program": "our DFT code", "structure_from": "B3LYP", "calculation": "the dielectric response", "qualified_as": {"refractive index": "of the electrons alone, at long wavelengths", "birefringence": "of the electrons alone, at long wavelengths; in size"}, "caution": "Some of these results are doubtful; see the notes after them.", "values": {"static permittivity": 44.7, "electronic permittivity": 4.27, "refractive index": 2.07, "birefringence": 0.162}, "details": {"static permittivity": "a mean over directions, with 44.7 along a, 72.8 along b and 16.5 along c of the calculated Pnma cell", "electronic permittivity": "a mean over directions, with 4.37 along a, 4.55 along b and 3.89 along c of the calculated Pnma cell", "refractive index": "a mean over directions, with 2.09 along a, 2.13 along b and 1.97 along c of the calculated Pnma cell"}, "vCPU_hours": 23, "longest_run": "Our DFT code, B3LYP DFPT Γ-point phonons with their ground state (36 atoms, 12 k-points): 23 min on 32 vCPUs (AMD EPYC)"}, {"method": "HSE06", "program": "our DFT code", "structure_from": "HSE06", "calculation": "the dielectric response", "qualified_as": {"refractive index": "of the electrons alone, at long wavelengths", "birefringence": "of the electrons alone, at long wavelengths; in size"}, "caution": "Some of these results are doubtful; see the notes after them.", "values": {"static permittivity": 40.7, "electronic permittivity": 4.24, "refractive index": 2.06, "birefringence": 0.153}, "details": {"static permittivity": "a mean over directions, with 41.3 along a, 64.7 along b and 16.1 along c of the calculated Pnma cell", "electronic permittivity": "a mean over directions, with 4.34 along a, 4.5 along b and 3.88 along c of the calculated Pnma cell", "refractive index": "a mean over directions, with 2.08 along a, 2.12 along b and 1.97 along c of the calculated Pnma cell"}, "vCPU_hours": 27, "longest_run": "Our DFT code, HSE06 DFPT Γ-point phonons with their ground state (36 atoms, 12 k-points): 27 min on 32 vCPUs (AMD EPYC)"}, {"method": "HSE06", "program": "our DFT code", "structure_from": "r²SCAN", "calculation": "the electrons' response", "qualified_as": {"electronic permittivity": "on the structure from r²SCAN", "refractive index": "on the structure from r²SCAN, of the electrons alone, at long wavelengths", "birefringence": "on the structure from r²SCAN, of the electrons alone, at long wavelengths; in size"}, "caution": "Some of these results are doubtful; see the notes after them.", "values": {"electronic permittivity": 4.26, "refractive index": 2.06, "birefringence": 0.157}, "details": {"electronic permittivity": "a mean over directions, with 4.37 along a, 4.53 along b and 3.88 along c of the calculated Pnma cell", "refractive index": "a mean over directions, with 2.09 along a, 2.13 along b and 1.97 along c of the calculated Pnma cell"}, "vCPU_hours": 8.1, "longest_run": "Our DFT code, HSE06 DFPT permittivity and Born charges with their ground state (36 atoms, 8 k-points): 18 min on 16 vCPUs (Intel Xeon)"}, {"method": "HSE06+D3", "program": "our DFT code", "structure_from": "HSE06+D3", "calculation": "the dielectric response", "qualified_as": {"refractive index": "of the electrons alone, at long wavelengths", "birefringence": "of the electrons alone, at long wavelengths; in size"}, "caution": "Some of these results are doubtful; see the notes after them.", "values": {"static permittivity": 34.9, "electronic permittivity": 4.27, "refractive index": 2.07, "birefringence": 0.151}, "details": {"static permittivity": "a mean over directions, with 37.1 along a, 52.8 along b and 14.9 along c of the calculated Pnma cell", "electronic permittivity": "a mean over directions, with 4.37 along a, 4.53 along b and 3.91 along c of the calculated Pnma cell", "refractive index": "a mean over directions, with 2.09 along a, 2.13 along b and 1.98 along c of the calculated Pnma cell"}, "vCPU_hours": 37, "longest_run": "Our DFT code, HSE06+D3 DFPT Γ-point phonons with their ground state (36 atoms, 18 k-points): 47 min on 32 vCPUs (Intel Xeon)"}, {"method": "HSEsol", "program": "our DFT code", "structure_from": "HSEsol", "calculation": "the dielectric response", "qualified_as": {"refractive index": "of the electrons alone, at long wavelengths", "birefringence": "of the electrons alone, at long wavelengths; in size"}, "caution": "Some of these results are doubtful; see the notes after them.", "values": {"static permittivity": 35.4, "electronic permittivity": 4.3, "refractive index": 2.07, "birefringence": 0.152}, "details": {"static permittivity": "a mean over directions, with 37.2 along a, 53.7 along b and 15.3 along c of the calculated Pnma cell", "electronic permittivity": "a mean over directions, with 4.4 along a, 4.56 along b and 3.94 along c of the calculated Pnma cell", "refractive index": "a mean over directions, with 2.1 along a, 2.14 along b and 1.98 along c of the calculated Pnma cell"}, "vCPU_hours": 30, "longest_run": "Our DFT code, HSEsol DFPT Γ-point phonons with their ground state (36 atoms, 18 k-points): 40 min on 32 vCPUs (AMD EPYC)"}, {"method": "PBE0", "program": "our DFT code", "structure_from": "PBE0", "calculation": "the dielectric response", "qualified_as": {"refractive index": "of the electrons alone, at long wavelengths", "birefringence": "of the electrons alone, at long wavelengths; in size"}, "caution": "Some of these results are doubtful; see the notes after them.", "values": {"static permittivity": 40.5, "electronic permittivity": 4.22, "refractive index": 2.05, "birefringence": 0.151}, "details": {"static permittivity": "a mean over directions, with 41.1 along a, 64.3 along b and 15.9 along c of the calculated Pnma cell", "electronic permittivity": "a mean over directions, with 4.32 along a, 4.48 along b and 3.86 along c of the calculated Pnma cell", "refractive index": "a mean over directions, with 2.08 along a, 2.12 along b and 1.97 along c of the calculated Pnma cell"}, "vCPU_hours": 21, "longest_run": "Our DFT code, PBE0 DFPT Γ-point phonons with their ground state (36 atoms, 12 k-points): 24 min on 32 vCPUs (AMD EPYC)"}, {"method": "r²SCAN with independent particles and HSE06's gap", "program": "our DFT code", "structure_from": "r²SCAN", "calculation": "an absorption spectrum", "qualified_as": {"electronic permittivity": "a mean over directions"}, "values": {"electronic permittivity": 4.3}, "vCPU_hours": 2.8, "longest_run": "Our DFT code, r²SCAN single point with independent-particle optics (36 atoms, 36 k-points, 160 empty bands): 23 min on 4 vCPUs (Intel Xeon)", "time_is_shared_with": ["r²SCAN with independent particles and HSE06's gap, at 589 nm", "r²SCAN with independent particles and HSE06's gap, at long wavelengths"]}, {"method": "r²SCAN with independent particles and HSE06's gap, at 589 nm", "program": "our DFT code", "structure_from": "r²SCAN", "calculation": "an absorption spectrum", "qualified_as": {"refractive index": "a mean over directions", "birefringence": "in size"}, "values": {"refractive index": 2.12, "birefringence": 0.0937}, "vCPU_hours": 2.8, "longest_run": "Our DFT code, r²SCAN single point with independent-particle optics (36 atoms, 36 k-points, 160 empty bands): 23 min on 4 vCPUs (Intel Xeon)", "time_is_shared_with": ["r²SCAN with independent particles and HSE06's gap", "r²SCAN with independent particles and HSE06's gap, at long wavelengths"]}, {"method": "r²SCAN with independent particles and HSE06's gap, at long wavelengths", "program": "our DFT code", "structure_from": "r²SCAN", "calculation": "an absorption spectrum", "qualified_as": {"refractive index": "a mean over directions", "birefringence": "in size"}, "values": {"refractive index": 2.07, "birefringence": 0.0797}, "vCPU_hours": 2.8, "longest_run": "Our DFT code, r²SCAN single point with independent-particle optics (36 atoms, 36 k-points, 160 empty bands): 23 min on 4 vCPUs (Intel Xeon)", "time_is_shared_with": ["r²SCAN with independent particles and HSE06's gap", "r²SCAN with independent particles and HSE06's gap, at 589 nm"]}, {"method": "r²SCAN0", "program": "our DFT code", "structure_from": "r²SCAN0", "calculation": "the dielectric response", "qualified_as": {"refractive index": "of the electrons alone, at long wavelengths", "birefringence": "of the electrons alone, at long wavelengths; in size"}, "caution": "Some of these results are doubtful; see the notes after them.", "values": {"static permittivity": 36.2, "electronic permittivity": 4.07, "refractive index": 2.02, "birefringence": 0.139}, "details": {"static permittivity": "a mean over directions, with 38.1 along a, 55.8 along b and 14.7 along c of the calculated Pnma cell", "electronic permittivity": "a mean over directions, with 4.17 along a, 4.3 along b and 3.74 along c of the calculated Pnma cell", "refractive index": "a mean over directions, with 2.04 along a, 2.07 along b and 1.94 along c of the calculated Pnma cell"}, "vCPU_hours": 44, "longest_run": "Our DFT code, r²SCAN0 DFPT Γ-point phonons with their ground state (36 atoms, 12 k-points): 59 min on 32 vCPUs (Intel Xeon)"}, {"method": "r²SCANh", "program": "our DFT code", "structure_from": "r²SCANh", "calculation": "the dielectric response", "qualified_as": {"refractive index": "of the electrons alone, at long wavelengths", "birefringence": "of the electrons alone, at long wavelengths; in size"}, "caution": "Some of these results are doubtful; see the notes after them.", "values": {"static permittivity": 38.5, "electronic permittivity": 4.33, "refractive index": 2.08, "birefringence": 0.163}, "details": {"static permittivity": "a mean over directions, with 40.4 along a, 60 along b and 15.2 along c of the calculated Pnma cell", "electronic permittivity": "a mean over directions, with 4.44 along a, 4.61 along b and 3.94 along c of the calculated Pnma cell", "refractive index": "a mean over directions, with 2.11 along a, 2.15 along b and 1.99 along c of the calculated Pnma cell"}, "vCPU_hours": 20, "longest_run": "Our DFT code, r²SCANh DFPT Γ-point phonons with their ground state (36 atoms, 12 k-points): 22 min on 32 vCPUs (AMD EPYC)"}], "GW and the Bethe–Salpeter equation": [{"method": "r²SCAN with independent particles and G₀W₀'s gap", "program": "our DFT code", "structure_from": "r²SCAN", "calculation": "an absorption spectrum", "qualified_as": {"electronic permittivity": "a mean over directions"}, "values": {"electronic permittivity": 4.17}, "vCPU_hours": 30, "longest_run": "Our DFT code, G₀W₀@r²SCAN quasiparticle energies with their ground state (36 atoms, 16 k-points, 1,158 bands, 100 eV screening cutoff): 40 min on 16 vCPUs (Intel Xeon)", "time_is_shared_with": ["r²SCAN with independent particles and G₀W₀'s gap, at 589 nm", "r²SCAN with independent particles and G₀W₀'s gap, at long wavelengths"]}, {"method": "r²SCAN with independent particles and G₀W₀'s gap, at 589 nm", "program": "our DFT code", "structure_from": "r²SCAN", "calculation": "an absorption spectrum", "qualified_as": {"refractive index": "a mean over directions", "birefringence": "in size"}, "notes": ["A shift to G₀W₀'s gap, with no excitons to draw the absorption back down, tends to make the index and its dispersion too low, most where the gap is wide."], "values": {"refractive index": 2.08, "birefringence": 0.086}, "vCPU_hours": 30, "longest_run": "Our DFT code, G₀W₀@r²SCAN quasiparticle energies with their ground state (36 atoms, 16 k-points, 1,158 bands, 100 eV screening cutoff): 40 min on 16 vCPUs (Intel Xeon)", "time_is_shared_with": ["r²SCAN with independent particles and G₀W₀'s gap", "r²SCAN with independent particles and G₀W₀'s gap, at long wavelengths"]}, {"method": "r²SCAN with independent particles and G₀W₀'s gap, at long wavelengths", "program": "our DFT code", "structure_from": "r²SCAN", "calculation": "an absorption spectrum", "qualified_as": {"refractive index": "a mean over directions", "birefringence": "in size"}, "notes": ["A shift to G₀W₀'s gap, with no excitons to draw the absorption back down, tends to make the index and its dispersion too low, most where the gap is wide."], "values": {"refractive index": 2.04, "birefringence": 0.0746}, "vCPU_hours": 30, "longest_run": "Our DFT code, G₀W₀@r²SCAN quasiparticle energies with their ground state (36 atoms, 16 k-points, 1,158 bands, 100 eV screening cutoff): 40 min on 16 vCPUs (Intel Xeon)", "time_is_shared_with": ["r²SCAN with independent particles and G₀W₀'s gap", "r²SCAN with independent particles and G₀W₀'s gap, at 589 nm"]}]}, "notes_on_the_results": {"notes_on_several_methods": [{"methods": ["B3LYP", "HSE06", "HSE06+D3", "HSEsol", "PBE0", "r²SCAN0", "r²SCANh"], "note": "The field's k-mesh was a little too coarse. So the response is corrected by two thirds of the change that r²SCAN shows from that mesh to a converged one, since HSE06's electronic permittivity changed by about that share in our tests."}]}}